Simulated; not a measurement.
{"material": "amorphous Mg₀.₇Dy₀.₃O₁.₁₅ on GaN", "family": "amorphous insulators on GaN and silicon carbide", "design": {"channel": "GaN", "host": "Mg", "guest": "Dy", "share": 0.3, "nitrogen": 0}, "what": "one cell of amorphous Mg₀.₇Dy₀.₃O₁.₁₅", "formula": "Dy16Mg38O62", "method": "Quenched from the melt with the learned potential PET-MAD, which also gave the vibrations, and relaxed with its cell in r²SCAN (our DFT code). The gap with vibrations is from one snapshot, so its difference from the gap at rest is noisy. A gap is at Γ. It passes over one filled level for every 20 anions, and up to as many empty ones that are spread over fewer than ten atoms. The optical permittivity is from r²SCAN in VASP.", "check_against_measurements": {"summary": "Barriers for holes were compared with 18 photoemission values from three groups, mostly of simple oxides on GaN. A change of insulator within one group's values was 0.63 eV off, against 1.03 eV for predicting no change, but among the metal oxides alone it was hardly better than predicting no change. Barriers for electrons failed the same check (1.6 eV off, no better than no change), and oxynitrides, the interface's own dipole and the other properties are unchecked.", "properties": {"barrier for holes": {"bar": "missed, with an error in a change of 0.63 eV, where 0.5 was allowed and predicting no change gives 1.03", "least_change_taken_as_resolved": "0.65 eV"}}, "failed": {"barrier for electrons": "an error in a change of 1.63 eV, against a bar of 0.50 and 1.60 for predicting no change"}}, "known_limit": "Against 12 measured cases on GaN and SiC, ten of this method's conduction edges were within about 0.8 eV, as often high as low. MgO's was about 3 eV too low, and that of an oxide of Al and Ti 1.5 eV too high. So a change in the barrier for electrons between insulators was no better than predicting none. Where our DFT code holds a lanthanide's 4f shell in the core, it uses pslibrary's PAW files with an added f projector. That projector was set by agreement with VASP, so a repeat in VASP isn't wholly independent.", "caveats": ["The learned potential treated Dy as Y. DFT has Dy with its 4f shell in the core, so the edges leave out any 4f levels.", "By our own rule, a cell is partly crystallised if its cations' strongest Bragg peak is over half a perfect crystal's. Glassy ones have 0.15 to 0.4 of it, and some lie between.", "The hybrid's gaps of these glasses can miss those of real films by about 2 eV either way. Silica's is 9.9 eV against a measured 8.9 (Afanas'ev and Stesmans, 2000), and MgO's barriers on GaN are 2.3 eV for holes and 0.1 for electrons, against a measured 1.2 and 2.8 (Supardan and colleagues, 2019)."], "quench_ps": 13.8, "partly_crystallised": false, "density_g_cm3": 5.087, "optical_permittivity_zz": 3.275, "gap_ev": {"r2scan": 3.649, "hse06": 4.616, "dielectric_dependent_pbe0": 5.859, "dielectric_dependent_pbe0_with_vibrations": 5.553}, "cations": {"Dy": {"anions_around": 6.125, "median_bond_angstrom": 2.278}, "Mg": {"anions_around": 4.553, "median_bond_angstrom": 2.018}}, "largest_force_left_ev_angstrom": 0.017, "structure_from_learned_potential": {"lattice_angstrom": [[11.423, 0.0, 0.0], [0.0, 11.423, 0.0], [0.0, 0.0, 11.423]], "sites_fractional": [["Dy", 0.8358, 0.5133, 0.7085], ["O", 0.5908, 0.706, 0.0886], ["O", 0.4934, 0.2167, 0.6665], ["Mg", 0.1103, 0.5066, 0.4087], ["O", 0.045, 0.8509, 0.4479], ["O", 0.7221, 0.4698, 0.3695], ["Dy", 0.3667, 0.5606, 0.8933], ["Dy", 0.2749, 0.9929, 0.879], ["O", 0.5056, 0.9466, 0.4486], ["Mg", 0.6421, 0.3926, 0.2363], ["O", 0.0304, 0.4705, 0.0986], ["O", 0.3686, 0.0643, 0.2275], ["Mg", 0.1882, 0.2649, 0.4323], ["Mg", 0.4175, 0.1986, 0.3189], ["Mg", 0.1975, 0.5663, 0.1029], ["O", 0.65, 0.9707, 0.2173], ["O", 0.3462, 0.1875, 0.4721], ["Mg", 0.2053, 0.783, 0.4011], ["Mg", 0.8896, 0.4289, 0.3846], ["O", 0.1873, 0.3334, 0.7773], ["Mg", 0.9991, 0.8833, 0.0455], ["Dy", 0.4109, 0.3375, 0.0958], ["O", 0.4169, 0.4504, 0.7205], ["O", 0.2073, 0.5307, 0.2675], ["Dy", 0.7419, 0.824, 0.1189], ["Mg", 0.4821, 0.6531, 0.2058], ["O", 0.0537, 0.1055, 0.8587], ["O", 0.0497, 0.3527, 0.3545], ["O", 0.2746, 0.9195, 0.5137], ["O", 0.0122, 0.5116, 0.8025], ["O", 0.6785, 0.8715, 0.9402], ["O", 0.713, 0.4115, 0.0748], ["Mg", 0.1261, 0.182, 0.7211], ["O", 0.9195, 0.0205, 0.6718], ["Mg", 0.7622, 0.6353, 0.3185], ["Mg", 0.403, 0.3281, 0.562], ["O", 0.4, 0.9028, 0.0122], ["O", 0.1654, 0.6491, 0.5016], ["O", 0.8695, 0.0279, 0.0545], ["Mg", 0.5955, 0.5356, 0.4631], ["Dy", 0.071, 0.6964, 0.8459], ["O", 0.8805, 0.7061, 0.679], ["Mg", 0.5877, 0.5262, 0.7567], ["O", 0.7392, 0.5938, 0.8621], ["O", 0.2798, 0.1173, 0.7308], ["O", 0.5005, 0.3898, 0.9314], ["Mg", 0.5202, 0.787, 0.9602], ["Dy", 0.3721, 0.2768, 0.813], ["O", 0.7389, 0.133, 0.7971], ["O", 0.9558, 0.4911, 0.5503], ["Dy", 0.2622, 0.8194, 0.1254], ["Mg", 0.0087, 0.9484, 0.7883], ["Mg", 0.3575, 0.949, 0.3506], ["Mg", 0.6936, 0.577, 0.0287], ["O", 0.0824, 0.196, 0.1588], ["Dy", 0.4957, 0.0515, 0.0908], ["O", 0.1042, 0.7079, 0.0471], ["O", 0.9786, 0.2588, 0.6627], ["Mg", 0.7428, 0.0282, 0.9344], ["Mg", 0.7352, 0.7388, 0.5795], ["Dy", 0.0768, 0.3841, 0.9236], ["O", 0.8441, 0.292, 0.2471], ["Mg", 0.4759, 0.7713, 0.4336], ["O", 0.6987, 0.3751, 0.7408], ["O", 0.591, 0.6764, 0.3574], ["Mg", 0.969, 0.6456, 0.1706], ["O", 0.4837, 0.4772, 0.2082], ["O", 0.2433, 0.6408, 0.7694], ["O", 0.6651, 0.5886, 0.6118], ["O", 0.9062, 0.2811, 0.955], ["O", 0.2125, 0.4029, 0.5344], ["O", 0.5564, 0.2336, 0.2208], ["O", 0.9475, 0.5964, 0.3411], ["O", 0.6496, 0.1419, 0.0189], ["O", 0.4136, 0.7245, 0.5837], ["Mg", 0.0742, 0.4051, 0.6476], ["Mg", 0.7533, 0.0027, 0.6804], ["O", 0.8001, 0.6357, 0.1478], ["Mg", 0.5159, 0.7886, 0.7075], ["Mg", 0.9188, 0.132, 0.5448], ["Mg", 0.2003, 0.0714, 0.1787], ["O", 0.1536, 0.9677, 0.0428], ["O", 0.3754, 0.1638, 0.9782], ["Mg", 0.9313, 0.8931, 0.3333], ["Mg", 0.136, 0.3645, 0.2056], ["O", 0.1887, 0.9328, 0.2866], ["O", 0.727, 0.1097, 0.5464], ["O", 0.8616, 0.0545, 0.3371], ["O", 0.7985, 0.8018, 0.429], ["O", 0.1546, 0.8649, 0.7786], ["O", 0.3455, 0.6562, 0.0639], ["O", 0.9316, 0.8314, 0.8921], ["Mg", 0.9052, 0.1807, 0.7943], ["Mg", 0.6632, 0.227, 0.66], ["Dy", 0.9753, 0.6907, 0.5115], ["Mg", 0.2769, 0.8174, 0.6642], ["O", 0.3613, 0.7747, 0.3007], ["O", 0.4029, 0.9127, 0.7459], ["Mg", 0.8791, 0.3861, 0.1066], ["O", 0.6737, 0.8541, 0.683], ["Dy", 0.6817, 0.3059, 0.9218], ["O", 0.4401, 0.4653, 0.4689], ["Dy", 0.3135, 0.5622, 0.5997], ["Dy", 0.6907, 0.9696, 0.4115], ["Mg", 0.135, 0.9904, 0.4493], ["Dy", 0.7549, 0.1356, 0.1836], ["O", 0.5072, 0.6715, 0.8327], ["O", 0.9285, 0.8213, 0.1842], ["O", 0.0681, 0.1402, 0.453], ["O", 0.2954, 0.3067, 0.2625], ["Dy", 0.4075, 0.048, 0.6015], ["Mg", 0.3543, 0.462, 0.3219], ["O", 0.2544, 0.4271, 0.0078], ["Mg", 0.7779, 0.7656, 0.8254], ["Mg", 0.0026, 0.132, 0.0205], ["Mg", 0.9817, 0.1962, 0.3065]]}, "structure_after_r2scan": {"lattice_angstrom": [[11.322, 0.067, -0.164], [0.067, 11.421, -0.275], [-0.164, -0.275, 11.409]], "sites_fractional": [["Dy", 0.8355, 0.5093, 0.7042], ["O", 0.5869, 0.702, 0.0873], ["O", 0.4936, 0.212, 0.6756], ["Mg", 0.1157, 0.5124, 0.4146], ["O", 0.0493, 0.8533, 0.4433], ["O", 0.7277, 0.4773, 0.3702], ["Dy", 0.3682, 0.5502, 0.8988], ["Dy", 0.2686, 0.9939, 0.8735], ["O", 0.5054, 0.9467, 0.4478], ["Mg", 0.6489, 0.3934, 0.2359], ["O", 0.0311, 0.472, 0.102], ["O", 0.3746, 0.0628, 0.2231], ["Mg", 0.1949, 0.2693, 0.4331], ["Mg", 0.4252, 0.1991, 0.3205], ["Mg", 0.1984, 0.5663, 0.107], ["O", 0.6504, 0.9698, 0.2158], ["O", 0.3527, 0.1869, 0.4715], ["Mg", 0.2056, 0.7803, 0.3953], ["Mg", 0.8958, 0.4353, 0.3853], ["O", 0.1838, 0.3291, 0.7749], ["Mg", 0.9933, 0.8888, 0.0485], ["Dy", 0.4129, 0.3313, 0.0975], ["O", 0.4197, 0.4425, 0.7225], ["O", 0.2126, 0.5371, 0.2741], ["Dy", 0.7381, 0.8203, 0.117], ["Mg", 0.4786, 0.6527, 0.2034], ["O", 0.0567, 0.1062, 0.8523], ["O", 0.0565, 0.3576, 0.3541], ["O", 0.277, 0.9219, 0.5064], ["O", 0.0067, 0.5094, 0.8076], ["O", 0.6686, 0.872, 0.9444], ["O", 0.715, 0.4103, 0.0748], ["Mg", 0.1184, 0.1782, 0.7078], ["O", 0.9236, 0.0205, 0.6607], ["Mg", 0.7626, 0.6391, 0.3203], ["Mg", 0.4096, 0.3291, 0.5694], ["O", 0.3926, 0.8987, 0.0064], ["O", 0.172, 0.6612, 0.5123], ["O", 0.8711, 0.0332, 0.0582], ["Mg", 0.5956, 0.5381, 0.4605], ["Dy", 0.0661, 0.6944, 0.8447], ["O", 0.8818, 0.7048, 0.6833], ["Mg", 0.5892, 0.5248, 0.7547], ["O", 0.7394, 0.597, 0.8632], ["O", 0.2744, 0.1128, 0.7241], ["O", 0.498, 0.3823, 0.936], ["Mg", 0.5141, 0.7814, 0.9598], ["Dy", 0.3669, 0.271, 0.8135], ["O", 0.7407, 0.127, 0.7977], ["O", 0.9617, 0.4983, 0.5502], ["Dy", 0.2589, 0.8229, 0.1197], ["Mg", 0.0063, 0.9462, 0.7832], ["Mg", 0.3561, 0.9537, 0.3468], ["Mg", 0.6945, 0.5731, 0.0276], ["O", 0.0835, 0.1995, 0.1587], ["Dy", 0.4971, 0.0452, 0.0835], ["O", 0.1021, 0.7084, 0.0467], ["O", 0.9666, 0.2654, 0.6625], ["Mg", 0.7442, 0.0239, 0.9337], ["Mg", 0.7338, 0.736, 0.5802], ["Dy", 0.0739, 0.3823, 0.9226], ["O", 0.8457, 0.2944, 0.2486], ["Mg", 0.4699, 0.7745, 0.4351], ["O", 0.6995, 0.3729, 0.7431], ["O", 0.5899, 0.6802, 0.3619], ["Mg", 0.969, 0.6459, 0.1727], ["O", 0.487, 0.4768, 0.2109], ["O", 0.235, 0.6197, 0.7811], ["O", 0.6652, 0.5873, 0.6137], ["O", 0.9066, 0.2792, 0.9545], ["O", 0.2152, 0.4088, 0.5388], ["O", 0.5635, 0.2327, 0.2246], ["O", 0.9539, 0.6019, 0.3442], ["O", 0.6482, 0.1405, 0.0176], ["O", 0.413, 0.7247, 0.5817], ["Mg", 0.0762, 0.4075, 0.6501], ["Mg", 0.7567, 0.999, 0.6752], ["O", 0.7987, 0.6356, 0.1517], ["Mg", 0.5135, 0.7878, 0.7118], ["Mg", 0.9116, 0.1308, 0.5343], ["Mg", 0.2032, 0.0764, 0.1748], ["O", 0.1479, 0.9715, 0.0367], ["O", 0.3729, 0.1583, 0.9761], ["Mg", 0.9308, 0.8961, 0.334], ["Mg", 0.1397, 0.3671, 0.2067], ["O", 0.1858, 0.9436, 0.2807], ["O", 0.7195, 0.1049, 0.5459], ["O", 0.8633, 0.0603, 0.3473], ["O", 0.7999, 0.8026, 0.4337], ["O", 0.1506, 0.8561, 0.7694], ["O", 0.3442, 0.6539, 0.0665], ["O", 0.9258, 0.8414, 0.8904], ["Mg", 0.9044, 0.1823, 0.7917], ["Mg", 0.6624, 0.2223, 0.6632], ["Dy", 0.979, 0.6997, 0.5165], ["Mg", 0.2711, 0.8233, 0.6478], ["O", 0.3574, 0.7776, 0.2965], ["O", 0.3995, 0.9138, 0.7441], ["Mg", 0.8827, 0.3818, 0.1082], ["O", 0.6727, 0.8535, 0.6874], ["Dy", 0.6801, 0.2998, 0.9211], ["O", 0.4456, 0.4608, 0.474], ["Dy", 0.3181, 0.5635, 0.61], ["Dy", 0.6875, 0.9655, 0.408], ["Mg", 0.136, 0.9954, 0.4442], ["Dy", 0.7534, 0.1355, 0.188], ["O", 0.4986, 0.6667, 0.8285], ["O", 0.9261, 0.8232, 0.1828], ["O", 0.0729, 0.1487, 0.46], ["O", 0.3009, 0.3072, 0.2633], ["Dy", 0.4107, 0.0457, 0.6029], ["Mg", 0.3608, 0.4632, 0.3245], ["O", 0.2546, 0.4209, 0.013], ["Mg", 0.7739, 0.7657, 0.8252], ["Mg", 0.0057, 0.1299, 0.0168], ["Mg", 0.9871, 0.2015, 0.3075]]}, "run_times": ["r²SCAN and HSE06 on the channel's crystal in our DFT code (4 atoms): 11 s on 16 vCPUs (Intel Xeon).", "melt, quench and vibrations of the glass with PET-MAD, 6 runs (116 atoms): 1,177 to 2,089 s each on 4 vCPUs (AMD EPYC, Intel Xeon).", "r²SCAN relaxation of the glass in our DFT code, 6 runs (116 atoms): 128 to 431 s each on 16 vCPUs (Intel Xeon).", "levels of the glass in our DFT code, once with HSE06 and twice with dielectric-dependent PBE0, 6 runs (116 atoms): 389 to 667 s each on 16 vCPUs (Intel Xeon).", "melt and quench of the insulator on the channel with PET-MAD, 10 runs (306 atoms): 563 to 1,778 s each on 16 vCPUs (AMD EPYC, Intel Xeon).", "r²SCAN relaxation of the stack in our DFT code, 10 runs (396 atoms): 446 to 1,351 s each on 16 vCPUs (Intel Xeon)."]}